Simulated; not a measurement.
{"formula": "Bi2WO6", "space_group": "C2/m", "property": "Seebeck coefficient against doping and temperature", "of": {"carriers": "electrons"}, "method": {"name": "Boltzmann equation at a constant relaxation time, on r²SCAN's bands with spin–orbit coupling", "program": "The DFT code and BoltzTraP2 26.3.1", "known_error": "In our only tests with gaps over 1 eV in r²SCAN, on three oxides and TiCoSb, whose gaps reach 2.2 eV, it fell short of all 14 measured coefficients, typically by a third. Our checks add no k-points between the lines that a note describes, so a value can occasionally be off by several times what they show, above all where many bands cross near an edge, as in a supercell."}, "notes": ["Each mass is that of one parabolic band with as many electrons and the same conductivity or Seebeck coefficient.", "The values without an axis are for grains of all orientations side by side. In so low a symmetry the axes are the conductivity's principal ones, which are found anew at each doping and temperature.", "While one sign of carrier conducts, the coefficient depends on how the relaxation time changes with energy, and not on its length. The second set of values has scattering in proportion to the density of states, which in doped crystals missed measurements by more, nearly always falling short, and sometimes had the wrong sign.", "Doping only moves the Fermi level in the static crystal's bands, which is crude at 10²¹ per cm³. Phonon drag and polarons are left out, and whether the crystal can be so doped or so heated isn't calculated.", "The remaining notes are on the crystal's structure and ground state.", "A real form can lie above another if it is made at high pressure or temperature. DFT can also misrank two forms, as r²SCAN puts rutile above anatase, and hcp Co above bcc.", "With spin–orbit coupling a gap in r²SCAN is usually too narrow, so it needn't be nearer the real one than the gap without."], "caution": "Some of these results are doubtful; see the notes after them.", "values": {"net_doping_per_cm3": [1e+18, 1e+19, 1e+20, 1e+21], "seebeck_coefficient_microvolt_per_K": {"300 K": [-690, -492, -293, -92], "600 K": [-737, -539, -340, -139], "900 K": [-769, -571, -372, -174]}, "seebeck_coefficient_with_scattering_by_density_of_states_microvolt_per_K": {"300 K": [-710, -511, -314, -113], "600 K": [-750, -552, -353, -143], "900 K": [-769, -570, -371, -165]}, "seebeck_coefficient_by_axis_microvolt_per_K": {"best conducting": {"300 K": [-706, -507, -309, -110], "600 K": [-758, -559, -360, -158], "900 K": [-788, -590, -391, -191]}, "second": {"300 K": [-663, -464, -264, -55], "600 K": [-692, -494, -294, -81], "900 K": [-712, -513, -314, -106]}, "third": {"300 K": [-680, -482, -282, -59], "600 K": [-699, -501, -300, -80], "900 K": [-716, -517, -317, -107]}}, "conductivity_over_relaxation_time_1e18_per_ohm_m_s": {"300 K": [0.01, 0.1, 1.0, 9.8], "600 K": [0.0098, 0.098, 0.98, 9.5], "900 K": [0.0095, 0.095, 0.94, 9.2]}, "conductivity_over_relaxation_time_by_axis_1e18_per_ohm_m_s": {"best conducting": {"300 K": [0.018, 0.18, 1.8, 20], "600 K": [0.02, 0.2, 2.0, 21], "900 K": [0.021, 0.21, 2.1, 22]}, "second": {"300 K": [0.009, 0.09, 0.88, 6.5], "600 K": [0.0064, 0.064, 0.62, 4.8], "900 K": [0.0048, 0.048, 0.47, 3.7]}, "third": {"300 K": [0.0039, 0.039, 0.39, 3.3], "600 K": [0.0031, 0.031, 0.3, 2.4], "900 K": [0.0024, 0.024, 0.23, 1.8]}}, "fermi_level_above_the_conduction_band_bottom_eV": {"300 K": [-0.15, -0.09, -0.03, 0.06], "600 K": [-0.35, -0.23, -0.1, 0.05], "900 K": [-0.55, -0.37, -0.19, 0.03]}, "conductivity_mass_in_electron_masses": {"300 K": [2.7, 2.7, 2.7, 2.9], "600 K": [2.9, 2.9, 2.9, 3.0], "900 K": [3.0, 3.0, 3.0, 3.1]}, "seebeck_mass_in_electron_masses": {"300 K": [4.6, 4.6, 4.5, 3.3], "600 K": [3.3, 3.3, 3.2, 2.7], "900 K": [2.8, 2.8, 2.8, 2.5]}, "highest_power_factor_over_relaxation_time_1e10_W_per_m_K2_s": {"300 K": 12, "600 K": 19, "900 K": 28}, "doping_at_that_power_factor_per_cm3": {"300 K": 4e+20, "600 K": 6e+20, "900 K": 1e+21}, "seebeck_coefficient_at_that_power_factor_microvolt_per_K": {"300 K": -180, "600 K": -179, "900 K": -174}, "gap_of_these_bands_eV": 2.3}, "structure": {"cell": {"a": 16.205, "b": 3.809, "c": 8.247, "beta": 102.09}, "sites": [["Bi", "4i", 0.167, 0, 0.07], ["Bi", "4i", 0.1798, 0, 0.6034], ["W", "4i", 0.4967, 0, 0.2961], ["O", "4i", 0.0062, 0, 0.6851], ["O", "4i", 0.2318, 0, 0.3647], ["O", "4i", 0.2526, 0, 0.8819], ["O", "4i", 0.3917, 0, 0.1615], ["O", "4i", 0.4219, 0, 0.4898], ["O", "4i", 0.4289, 0, 0.8329]], "relaxed_in": "r²SCAN", "starting_structure": "a calculated one from the Materials Project"}, "ground_state": {"method": "r²SCAN", "program": "dft", "energy_above_hull_meV_per_atom": 22, "magnetic_order": "none"}, "notes_on_the_results": {"notes": ["The bands have a gap of 2.30 eV, against a gap of 2.40 eV without spin–orbit coupling.", "Within 0.3 eV of their bottom, the conduction bands have minima at the zone-boundary point k = (1, 0, 0) (one valley) and at the zone-boundary point k = (1, 0, −0.5) (one valley, 0.18 eV higher). Here k is in the reciprocal axes of the conventional cell. Valleys with a barrier of under 15 meV between them count as one. Where two bands cross, the interpolation can make the crossing look like a valley.", "The sums count the calculated bands' states within 1.2 eV of the band edges, with BoltzTraP2's limit on the Fermi function's argument (fd._FD_XMAX) set to 60. For the second set, our script finds the mean squared velocity at each energy in bins of 0.005 meV, on up to eight randomly shifted k-meshes.", "BoltzTraP2 interpolated the bands from 586 k-points that symmetry leaves distinct, and misses further points near the edges by about 1 meV. The crystal's lattice planes lie up to 8.1 Å apart, so each k-point near a band edge was put on a line of 16 across the zone, at right angles to those planes. As a check, the sums were repeated with lines of half as many, and with a Fourier series that is smoother from one line to the next, each time with other random shifts. That changes the given tables of Seebeck coefficients and conductivities by 1% or less, with a coefficient's size taken as at least 86 μV/K and at most 500.", "The highest power factor is sought among the dopings of 10¹⁷ to 10²¹ per cm³ that give the coefficient the carriers' own sign, and leave the Fermi level within 0.5 eV of the gap. At 900 K it is still rising at one of those limits.", "The remaining notes are on the crystal's structure and ground state.", "The crystal lies 22 meV per atom above another structure of this formula, a measured one (COD 2108252) in space group Pca2_1.", "Without spin–orbit coupling, a wide gap in r²SCAN of an oxide of Bi is typically within about 10% of the measured edge of absorption."]}, "run_times": {"this_property": ["r²SCAN+SOC single point with band energies, 4 runs (18 atoms, 36 k-points): from 25 s (bands at 50 k-points) to 2.2 min (bands at 182 k-points) on 16 vCPUs, summing to 5.7 min.", "BoltzTraP2, band interpolation and Boltzmann transport, 3 runs (18 atoms, 14 bands): from 19 s (298 irreducible k-points) to 25 s (586 irreducible k-points) on 4 vCPUs (AMD EPYC), summing to 68 s.", "BoltzTraP2, band interpolation and search for valleys (18 atoms, 14 bands, 228 irreducible k-points): 2 s on 4 vCPUs (AMD EPYC).", "Together these used 96 vCPU-minutes."]}}